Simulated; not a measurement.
{"formula": "TaAs", "space_group": "I4_1md", "property": "dilute substitutional solute", "of": {"solute": "Mn"}, "method": {"name": "r²SCAN supercell, relaxed in a fixed cell and corrected for its strain", "program": "our DFT code", "known_error": "In pure non-magnetic metals, plain r²SCAN missed 22 measured heats of solution by 0.13 eV on average and up to 0.5, 32 changes of volume by 0.6 Å³ and up to 3.8, with transition metals' the worst, and 18 bindings with a vacancy by 0.07 eV and up to 0.2, and all three heats at saturation were 0.3 to 0.7 eV too high; no compound was checked."}, "notes": ["One atom of Mn took the place of one of Ta or As in a supercell of 48 atoms that repeats every 9.7 Å, and the atoms were relaxed in the fixed cell. Each of two unlike sites was calculated.", "No site between the atoms was calculated. Each relaxation kept its starting symmetry, so a lower form with less would have been missed. Zero-point motion and the entropy of vibrations are left out.", "The values leave out spin–orbit coupling."], "caution": "Some of these results are doubtful; see the notes after them.", "values": {"replaces": "Ta", "heat_of_solution_from_its_element_eV": 0.67, "chemical_potential_of_the_replaced_atom_for_that_heat_from_its_element_eV": -0.93, "heat_of_solution_at_saturation_eV": 1.23, "change_of_volume_Å3_per_solute_atom": 0.2, "solute_moment_μB": 3.6}, "structure": {"cell": {"a": 3.442, "c": 11.713}, "sites": [["Ta", "4a", 0, 0, 0], ["As", "4a", 0, 0, 0.4174]], "relaxed_in": "r²SCAN", "starting_structure": "a calculated one from the Materials Project"}, "ground_state": {"method": "r²SCAN", "program": "our DFT code", "energy_above_hull_meV_per_atom": 0, "magnetic_order": "none"}, "notes_on_the_results": {"notes": ["Its heat of solution on Ta is 0.67 eV, counted from antiferromagnetic δ-Mn (space group Im-3m, lower in r²SCAN than its usual form). That is for the growth of the host that favours the solute most, with a chemical potential, counted from the element at 0 K, of −0.93 eV for Ta, in equilibrium with solid TaAs₂ from the Materials Project. It would be 3.31 eV on As, in the growth that favours each. At saturation the heat on Ta is 1.23 eV, with chemical potentials, counted from the elements at 0 K, of −0.55 eV for Mn and −0.93 eV for Ta, in equilibrium with solid MnAs from the Materials Project. The higher that is, the less dissolves.", "Relaxing moves the nearest atoms: 6 As by 0.01 Å inwards on average. By the cell's stress and the host's bulk modulus, each atom of Mn would hardly change the crystal's volume, by 0.2 Å³. The Mn has a moment of 3.63 μB. A real solute's may fluctuate or be screened, which this calculation can't show, and its size and heat depend on it.", "The whole cell has a net moment of 2.7 μB.", "Only the neutral solute was calculated. The host's bands only touch or overlap slightly, so the real crystal may have a gap, and a charged solute may then cost less.", "The remaining notes are on the crystal's structure and ground state.", "Only estimates put some other structures of this formula higher, so one may still be lower. They rest partly on a stored DFT result in VASP's r²SCAN, shifted by a fit to the scale of our DFT code's r²SCAN, and partly on a structure that a learned potential relaxed, and DFT didn't.", "The ground state's bands, in r²SCAN, touch or overlap only slightly, and that functional can close a real gap."]}, "run_times": {"this_property": ["Choice of a supercell: 2 s on 16 vCPUs (Intel Xeon).", "Our DFT code, r²SCAN single point, 7 runs: from 14 s (4 atoms, 2,304 k-points) to 4.6 min (48 atoms, 192 k-points, spin-polarised) on 16 vCPUs (AMD EPYC), summing to 13 min.", "Our DFT code, r²SCAN relaxation in a fixed cell, 6 runs (48 atoms, 3×3×3 k-mesh): from 48 s (4 steps) to 2.6 min (spin-polarised, 6 steps) on 16 vCPUs (AMD EPYC), summing to 8.2 min.", "Together these used 5.6 vCPU-hours.", "Its runs, timed or not, include those on the perfect crystal, but not any shared ones behind its elements' energies and its competing phases."]}}